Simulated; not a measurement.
{"material": "amorphous SiO₂/largely crystalline HfO₂ with an oxide layer of 50% Nb and 50% P", "family": "dipole layers between amorphous silica and largely crystalline hafnia", "design": {"dopant": "P", "codopant": "Nb", "share": 50}, "added_cations_1e14_per_cm2": {"Nb": 3.63, "P": 3.63}, "method": "Learned potentials made this structure. NEP89 quenched the two films, and PET-MAD relaxed them, and then, with every mass set to 25 u, melted the middle of the stack at 5000 K, held it at 3200 K for 4.5 ps, cooled it to 1400 K in 9 ps and then to 100 K, and relaxed it. r²SCAN at 500 eV (PAW, Γ point, dipole correction) then relaxed it for up to 12 steps, towards 0.12 eV/Å. Atoms tagged 0 stayed where the potentials put them, and those tagged 2 moved as one body. The undoped stacks' and crystalline oxides' values were calculated beforehand in the DFT code, with the same PAW files. A threshold shift is the vacuum step of a blank, which is the same stack with a layer of HfO₂, less this stack's. In trials with P alone, no chain of bonds joined the silica to the hafnia in 3 of 16 cells. The shift of such a cell is that of two separate faces with the oxide between them, and not of a bonded gate stack.", "check_against_measurements": "This method missed its check: for six elements, differences between mean shifts were 0.32 V off, where 0.25 was allowed and predicting no change gives 0.44. That supports a large change's direction, and not its size. The other quantities are unchecked. No measured shift was compared for Nb. No measured shift was compared for P.", "limits": "There is no silicon channel, gate metal or fixed charge, and the layer was put at the interface by hand. The potentials have no explicit long-range electrostatics. PET-MAD's energies favour large dipoles more than r²SCAN's do, so it probably exaggerates differences between layers. The slab's free faces can set its gap. The melt's height is fixed by an assumed volume for each oxide, which the added thickness mostly repeats.", "note": "This is one small glass. Its step scatters from glass to glass by 0.6 to 1.2 V, depending on the layer, so only the mean of many is a prediction. A state's shares are as the DFT code divides it among the atoms, and another division would give other shares.", "zero_of_the_shifts": "The blank only adds HfO₂ to HfO₂, which should shift nothing, yet its vacuum step lies 0.26 ± 0.05 V from that of the stack with no layer, for an unknown cause. So the zero of these shifts is unsure by about that much, and those from the blank were mostly more negative than the measured ones.", "threshold_shift_of_all_cells_V": {"mean": -0.368, "standard_error": 0.099, "cells": 125, "mean_from_the_stack_with_no_layer": -0.098}, "r2SCAN": {"vacuum_step_hafnia_less_silica_eV": -2.262, "slab_gap_eV": 2.647, "highest_filled_state_shares": {"O": 0.93, "Si": 0.0, "Hf": 0.01, "Nb": 0.0, "P": 0.06}, "lowest_empty_state_shares": {"O": 0.33, "Si": 0.0, "Hf": 0.03, "Nb": 0.62, "P": 0.01}, "threshold_shift_V": 1.514, "largest_force_left_eV_per_angstrom": 0.111, "dopants": {"Nb": {"effective_coordination_number": 4.89, "oxygen_bond_angstrom": 1.943, "share_of_its_oxygens_on_Si": 0.39, "share_of_its_oxygens_on_Hf": 0.39}, "P": {"effective_coordination_number": 3.85, "oxygen_bond_angstrom": 1.535, "share_of_its_oxygens_on_Si": 0.19, "share_of_its_oxygens_on_Hf": 0.38}}, "Si_O_Si_bridges": 42, "oxygens_on_one_Si": 12, "O_O_bonds": 0}, "structure_from_the_learned_potentials": {"cell_angstrom": [10.5, 10.5, 30.0], "elements": "O Si Si O Si Si O O O O O O O O Si Si O Si O O Si O Si O O O O O O O O O Si Si Si Si O Si O O O O O O O O O Si Si Si O O Si O Si Si Si O O Si O Si O O O O O O O O Si O O O O Hf O Hf Hf O O Hf O O Hf O O O O O O O O O Hf O O O O Hf Hf O Hf Hf Hf O O Hf O Hf O O Hf Hf Hf O Hf O Hf Hf O Hf O O O O O O O O O O O O Hf O O Hf O O Hf Hf O O O O Nb P O Nb P O O O O Nb O O O O O P O O O O O O P O Nb O", "tags": "0011110101001001111010101000011110000011100111111000010001011110000010012121122121112112222211121212122112222122222112121111111221211112222112121111111111111111111111111111", "positions_angstrom": [[3.792, 8.636, 7.695], [7.759, 6.128, 5.962], [9.859, 1.373, 9.607], [2.195, 9.214, 12.349], [0.001, 8.783, 8.984], [8.67, 8.901, 12.776], [2.529, 9.743, 5.766], [3.903, 5.208, 9.899], [0.84, 8.974, 7.569], [9.568, 7.422, 8.976], [9.82, 1.981, 8.097], [0.315, 0.647, 6.078], [1.1, 8.475, 10.111], [5.934, 2.507, 5.671], [5.158, 8.145, 8.436], [3.237, 10.304, 11.746], [8.434, 2.107, 14.461], [3.204, 1.093, 9.067], [2.686, 1.271, 12.202], [5.305, 6.587, 8.054], [9.123, 0.143, 17.525], [7.894, 6.068, 7.573], [5.941, 4.395, 12.731], [7.062, 10.428, 5.626], [6.411, 3.031, 9.688], [6.581, 5.103, 5.514], [7.075, 1.338, 7.824], [5.059, 8.904, 5.388], [7.426, 7.683, 5.553], [5.373, 8.444, 10.012], [2.403, 6.671, 19.172], [4.792, 9.906, 12.099], [7.788, 3.558, 10.403], [0.003, 4.905, 6.101], [1.467, 10.311, 6.851], [2.9, 5.617, 5.895], [6.392, 8.9, 7.694], [5.436, 4.038, 5.979], [1.982, 3.862, 11.725], [10.112, 8.306, 12.245], [6.332, 0.423, 10.215], [0.161, 3.307, 5.948], [8.515, 2.015, 5.775], [7.268, 4.02, 11.89], [7.411, 9.034, 11.73], [8.696, 2.202, 10.399], [2.927, 2.462, 9.854], [6.007, 9.562, 11.039], [6.096, 1.553, 9.073], [7.073, 1.446, 6.205], [10.377, 5.223, 7.7], [4.625, 1.343, 8.403], [3.629, 8.592, 6.059], [8.611, 4.832, 9.722], [6.535, 8.962, 6.055], [9.963, 1.967, 6.477], [4.356, 5.309, 8.319], [0.227, 5.867, 17.432], [9.2, 5.596, 5.38], [1.994, 2.346, 11.177], [3.201, 10.352, 10.108], [1.175, 8.142, 11.68], [9.756, 10.218, 9.402], [1.372, 5.433, 5.427], [4.016, 4.548, 5.308], [2.956, 5.472, 7.52], [5.168, 4.098, 7.594], [2.117, 0.875, 7.924], [9.549, 7.566, 16.057], [3.246, 7.139, 5.487], [9.157, 5.873, 8.553], [8.921, 10.337, 13.489], [4.31, 7.468, 24.692], [6.02, 4.159, 18.83], [0.813, 10.282, 24.647], [6.314, 10.415, 20.494], [2.151, 2.2, 17.34], [0.812, 3.662, 23.157], [4.313, 8.914, 23.17], [10.076, 6.731, 19.669], [6.064, 5.077, 22.676], [2.778, 5.176, 20.602], [7.7, 6.272, 20.676], [2.88, 1.727, 19.68], [4.312, 3.662, 23.159], [8.079, 1.097, 20.395], [4.598, 8.714, 16.055], [6.064, 10.327, 22.686], [0.811, 5.028, 24.632], [7.81, 10.282, 24.647], [7.814, 5.029, 24.632], [2.562, 5.076, 22.676], [7.694, 3.26, 17.137], [7.266, 8.309, 16.365], [2.386, 10.479, 20.588], [7.81, 2.224, 24.688], [4.778, 1.05, 17.147], [7.81, 7.469, 24.691], [4.284, 3.96, 21.026], [6.061, 6.324, 24.262], [6.63, 4.752, 16.681], [4.31, 2.222, 24.69], [0.812, 8.916, 23.173], [0.9, 2.547, 19.232], [7.596, 2.628, 19.049], [2.563, 2.547, 22.875], [9.562, 7.801, 22.881], [7.812, 8.915, 23.171], [9.561, 10.328, 22.691], [6.084, 5.219, 20.592], [6.061, 7.801, 22.879], [2.561, 10.328, 22.688], [9.561, 6.323, 24.262], [9.56, 1.08, 24.271], [2.562, 6.324, 24.262], [7.884, 6.1, 17.989], [9.335, 5.086, 20.593], [0.812, 2.224, 24.687], [9.602, 10.247, 20.513], [6.061, 1.077, 24.269], [4.792, 6.891, 17.781], [4.141, 8.136, 19.357], [4.479, 6.533, 20.619], [2.692, 9.376, 19.008], [7.589, 0.617, 17.805], [8.132, 7.898, 13.953], [4.737, 3.84, 16.64], [9.561, 2.549, 22.877], [4.316, 10.28, 24.644], [2.201, 4.367, 16.099], [4.313, 5.028, 24.633], [4.343, 9.444, 21.029], [0.793, 9.194, 21.059], [0.632, 1.215, 20.708], [6.013, 10.081, 16.794], [9.563, 5.076, 22.675], [6.06, 2.548, 22.876], [7.81, 3.663, 23.158], [2.562, 7.802, 22.88], [0.922, 4.134, 20.932], [4.274, 2.497, 18.323], [2.562, 1.079, 24.27], [7.875, 9.185, 21.038], [0.812, 7.468, 24.691], [5.203, 5.755, 12.17], [6.955, 0.135, 15.086], [4.077, 4.118, 14.72], [4.318, 7.251, 16.341], [2.461, 4.186, 18.788], [1.991, 5.723, 17.545], [8.368, 0.684, 14.724], [1.986, 6.704, 11.757], [0.487, 2.538, 15.438], [4.515, 3.517, 12.727], [7.693, 5.999, 15.404], [3.295, 5.287, 11.788], [7.674, 3.757, 20.971], [5.729, 1.677, 19.589], [10.119, 1.052, 18.416], [2.749, 7.075, 16.386], [9.561, 3.578, 19.219], [1.834, 2.781, 15.926], [6.07, 4.233, 14.392], [4.905, 6.19, 15.44], [5.773, 9.309, 18.837], [0.625, 1.687, 10.584], [9.324, 0.094, 15.917], [3.053, 5.323, 13.784], [8.13, 7.449, 15.437], [9.312, 9.213, 18.42], [9.291, 7.196, 18.056], [3.042, 2.472, 14.957]]}, "structure_after_r2SCAN": {"cell_angstrom": [10.5, 10.5, 30.0], "elements": "O Si Si O Si Si O O O O O O O O Si Si O Si O O Si O Si O O O O O O O O O Si Si Si Si O Si O O O O O O O O O Si Si Si O O Si O Si Si Si O O Si O Si O O O O O O O O Si O O O O Hf O Hf Hf O O Hf O O Hf O O O O O O O O O Hf O O O O Hf Hf O Hf Hf Hf O O Hf O Hf O O Hf Hf Hf O Hf O Hf Hf O Hf O O O O O O O O O O O O Hf O O Hf O O Hf Hf O O O O Nb P O Nb P O O O O Nb O O O O O P O O O O O O P O Nb O", "tags": "0011110101001001111010101000011110000011100111111000010001011110000010012121122121112112222211121212122112222122222112121111111221211112222112121111111111111111111111111111", "positions_angstrom": [[3.792, 8.636, 7.695], [7.759, 6.128, 5.962], [9.868, 1.356, 9.598], [2.213, 9.214, 12.322], [0.015, 8.773, 8.976], [8.713, 8.928, 12.592], [2.529, 9.743, 5.766], [3.91, 5.182, 9.885], [0.84, 8.974, 7.569], [9.579, 7.415, 8.995], [9.82, 1.981, 8.097], [0.315, 0.647, 6.078], [1.168, 8.478, 10.052], [5.934, 2.507, 5.671], [5.158, 8.145, 8.436], [3.256, 10.312, 11.734], [8.474, 2.157, 14.18], [3.206, 1.093, 9.059], [2.698, 1.276, 12.185], [5.305, 6.587, 8.054], [9.186, 0.198, 17.25], [7.894, 6.068, 7.573], [5.968, 4.408, 12.631], [7.062, 10.428, 5.626], [6.421, 3.044, 9.67], [6.581, 5.103, 5.514], [7.075, 1.338, 7.824], [5.059, 8.904, 5.388], [7.426, 7.683, 5.553], [5.348, 8.45, 10.008], [2.498, 6.707, 18.868], [4.812, 9.919, 12.097], [7.816, 3.542, 10.367], [0.003, 4.905, 6.101], [1.467, 10.311, 6.851], [2.9, 5.617, 5.895], [6.392, 8.9, 7.694], [5.436, 4.038, 5.979], [1.985, 3.87, 11.697], [10.143, 8.284, 12.13], [6.317, 0.45, 10.208], [0.161, 3.307, 5.948], [8.515, 2.015, 5.775], [7.31, 4.025, 11.845], [7.435, 9.035, 11.587], [8.696, 2.174, 10.386], [2.928, 2.465, 9.843], [5.997, 9.579, 11.0], [6.091, 1.567, 9.06], [7.073, 1.446, 6.205], [10.377, 5.223, 7.7], [4.625, 1.343, 8.403], [3.629, 8.592, 6.059], [8.635, 4.812, 9.703], [6.535, 8.962, 6.055], [9.963, 1.967, 6.477], [4.356, 5.309, 8.319], [0.321, 5.935, 17.182], [9.2, 5.596, 5.38], [1.997, 2.345, 11.161], [3.22, 10.356, 10.101], [1.221, 8.142, 11.615], [9.77, 10.202, 9.412], [1.372, 5.433, 5.427], [4.016, 4.548, 5.308], [2.956, 5.472, 7.52], [5.168, 4.098, 7.594], [2.117, 0.875, 7.924], [9.628, 7.567, 15.795], [3.246, 7.139, 5.487], [9.157, 5.873, 8.553], [8.995, 10.384, 13.241], [4.392, 7.539, 24.384], [6.127, 4.214, 18.55], [0.894, 10.353, 24.339], [6.398, 10.468, 20.195], [2.164, 2.175, 17.13], [0.894, 3.733, 22.849], [4.394, 8.985, 22.862], [10.176, 6.812, 19.397], [6.146, 5.148, 22.367], [2.861, 5.236, 20.298], [7.788, 6.348, 20.413], [2.959, 1.786, 19.449], [4.393, 3.732, 22.851], [8.161, 1.151, 20.114], [4.692, 8.751, 15.779], [6.146, 10.398, 22.377], [0.893, 5.098, 24.324], [7.891, 10.352, 24.338], [7.896, 5.099, 24.324], [2.644, 5.147, 22.368], [7.75, 3.268, 16.844], [7.374, 8.322, 16.219], [2.459, 10.521, 20.285], [7.891, 2.295, 24.38], [4.841, 1.111, 16.911], [7.891, 7.539, 24.382], [4.373, 4.026, 20.71], [6.143, 6.394, 23.954], [6.688, 4.774, 16.427], [4.392, 2.293, 24.382], [0.894, 8.986, 22.864], [0.961, 2.597, 18.963], [7.69, 2.678, 18.769], [2.644, 2.618, 22.566], [9.644, 7.872, 22.572], [7.893, 8.986, 22.863], [9.642, 10.398, 22.382], [6.173, 5.306, 20.293], [6.143, 7.872, 22.571], [2.643, 10.399, 22.379], [9.643, 6.393, 23.954], [9.642, 1.151, 23.963], [2.643, 6.394, 23.954], [8.007, 6.088, 17.749], [9.417, 5.16, 20.285], [0.893, 2.295, 24.378], [9.679, 10.298, 20.204], [6.143, 1.147, 23.961], [4.906, 6.95, 17.519], [4.208, 8.189, 19.065], [4.559, 6.602, 20.34], [2.762, 9.425, 18.701], [7.648, 0.643, 17.546], [8.132, 7.975, 13.783], [4.729, 3.924, 16.477], [9.642, 2.62, 22.568], [4.397, 10.351, 24.336], [2.156, 4.306, 15.868], [4.394, 5.098, 24.324], [4.412, 9.499, 20.728], [0.866, 9.241, 20.758], [0.705, 1.26, 20.419], [6.066, 10.143, 16.526], [9.644, 5.147, 22.366], [6.142, 2.619, 22.568], [7.892, 3.734, 22.849], [2.644, 7.873, 22.572], [0.998, 4.191, 20.64], [4.346, 2.547, 18.11], [2.643, 1.149, 23.962], [7.953, 9.242, 20.733], [0.893, 7.539, 24.383], [5.23, 5.776, 12.117], [7.03, 0.165, 14.828], [4.083, 4.079, 14.58], [4.434, 7.284, 16.073], [2.548, 4.221, 18.51], [2.077, 5.738, 17.243], [8.432, 0.737, 14.457], [2.006, 6.702, 11.709], [0.521, 2.425, 15.193], [4.533, 3.534, 12.594], [7.75, 6.024, 15.159], [3.308, 5.283, 11.728], [7.757, 3.831, 20.673], [5.816, 1.738, 19.332], [10.158, 1.127, 18.141], [2.868, 7.082, 16.105], [9.638, 3.64, 18.927], [1.844, 2.717, 15.706], [6.094, 4.184, 14.281], [5.038, 6.229, 15.191], [5.83, 9.37, 18.548], [0.633, 1.681, 10.57], [9.383, 0.147, 15.648], [3.078, 5.335, 13.724], [8.182, 7.471, 15.23], [9.402, 9.278, 18.144], [9.361, 7.253, 17.787], [3.085, 2.419, 14.779]]}, "run_times": ["melt and quench of 2 cells with the learned potential PET-MAD, 64 runs (172 atoms): 2,159 to 6,848 s each on 4 vCPUs (AMD EPYC, Intel Xeon).", "r²SCAN relaxation, 127 runs (172 atoms): 137 to 785 s each on 16 vCPUs (AMD EPYC, Intel Xeon).", "HSE06 single point, 4 runs (172 atoms): 536 to 922 s each on 16 vCPUs (AMD EPYC, Intel Xeon)."]}